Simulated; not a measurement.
{"formula": "Gd2Ir2O7", "space_group": "Fd-3m", "property": "magnetic moments under pressure", "method": {"name": "r²SCAN, from cells of slightly less and more volume with the shape and atoms relaxed, at 0 K", "program": "dft", "known_error": "In our tests of r²SCAN on three strongly magnetic metals, the net moment's fall with pressure was within 12% of the measured one in two of them, but three times too small in YFe₂, and in 29 crystals whose d ln m/d ln V was 1 or more, another meta-GGA found no magnetic order in half, and typically differed by a factor of two in the rest."}, "notes": ["The values leave out spin–orbit coupling.", "The remaining notes are on the crystal's structure and ground state.", "Without a U, r²SCAN can turn an insulating oxide or halide with moments into a metal.", "The magnetic orders were compared without spin–orbit coupling, which is strong on Ir, and can change which is lowest.", "r²SCAN can give a metal moments that are too large, or that the real one lacks, and can choose the wrong order."], "caution": "Some of these results are doubtful; see the notes after them.", "structure": {"origin_choice": 2, "cell": {"a": 10.249}, "sites": [["Gd", "16c", 0, 0, 0], ["Ir", "16d", 0.5, 0.5, 0.5], ["O", "8a", 0.125, 0.125, 0.125], ["O", "48f", 0.4151, 0.125, 0.125]], "relaxed_in": "r²SCAN", "starting_structure": "a guess, made by putting other elements into another crystal's structure, and relaxing or resizing it with learned potentials"}, "values": {"log_moment_slope_with_log_volume": 0.02, "hydrostatic_bulk_modulus_GPa": 215}, "ground_state": {"method": "r²SCAN", "program": "dft", "energy_above_hull_meV_per_atom": 0, "magnetic_order": "ferromagnetic", "kind_of_order_is_decided_in_this_method": false}, "notes_on_the_results": {"notes": ["With 2% less and more volume (steps of 0.02 in ln V), and the shape and atoms relaxed, in the same magnetic order, the pressure changes by +4.49 and −4.12 GPa, which is a bulk modulus of 215 GPa.", "The integral of the spin density's size, which is 1.46 μB per atom, changes by −0.06% when squeezed and by +0.03% when stretched, so d ln m/d ln V is 0.02. The net moment changes by −0.005 and +0.001 μB per formula unit.", "Its elastic constants didn't settle whether the structure is mechanically stable, and these results are for it with its symmetry kept.", "The remaining notes are on the crystal's structure and ground state.", "The magnetic order is undecided, since the lowest states are too close to rank with confidence.", "The Ir ions lie on a symmetry axis and, by a rough count from the net moment, may have their d level partly filled, and no run started from a Jahn–Teller distortion that alternates from ion to ion. So r²SCAN could have missed a gap that needs such a distortion, or an order of the orbitals or charges.", "Spin–orbit coupling takes the ground state's density of states at the Fermi level from 0.26 to 0.37 per eV per atom."]}, "run_times": {"this_property": ["r²SCAN relaxation in a fixed cell, 3 runs (22 atoms, 7×7×7 k-mesh, spin-polarised): from 15 s (2 steps) to 23 s (3 steps) on 16 vCPUs (AMD EPYC), summing to 59 s."]}}